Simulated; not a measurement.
{"formula": "Ac2Mn2O3Se2", "space_group": "I4/mmm", "property": "magnetocrystalline anisotropy and orbital moments", "method": {"name": "r²SCAN with spin–orbit coupling, in the projected form, by second variation, without the spins' canting", "program": "dft", "known_error": "On insulators with first-row d³ or high-spin d⁵ ions in our tests, it missed the measured anisotropy by up to 0.35 meV per magnetic atom. On eight of those in the DFT code, second variation missed by up to 0.13 meV, which was half of that crystal's measured value, and gave the wrong sign for one with a tiny anisotropy. r²SCAN has no unique form for spins that can tilt. On 60 random magnets with small cells, in the DFT code but with older PAW data and coarser k-meshes, the spin–orbit part in its multicollinear form, which we trust less, differed from the projected form's by a median of 21%, and had the other sign for 6."}, "notes": ["In the calculated order, spins are opposed in all of the Mn–Mn pairs at 2.96 Å and in none at 4.19 Å. The real crystal's pattern can be another.", "With so heavy an element, second variation can be a third off a self-consistent result.", "The anisotropy is for 0 K, and includes the dipolar energy. We haven't tested the orbital moments against measurements.", "The remaining notes are on the crystal's structure and ground state.", "r²SCAN can choose the wrong magnetic order, or give one to a crystal that really has none."], "caution": "Some of these results are doubtful; see the notes after them.", "values": {"anisotropy_constant_MJ_per_m3": 0.099, "anisotropy_energy_meV_per_magnetic_atom": 0.053, "easy_axis": "c", "direction_is_clear_of_the_known_error": false, "orbital_moments_μB": {"spins along c": {"Mn": 0.005}, "spins along a": {"Mn": 0.008}}}, "structure": {"cell": {"a": 4.189, "c": 19.554}, "sites": [["Mn", "4c", 0, 0.5, 0], ["Ac", "4e", 0, 0, 0.1837], ["O", "2a", 0, 0, 0], ["O", "4d", 0, 0.5, 0.25], ["Se", "4e", 0, 0, 0.4047]], "relaxed_in": "r²SCAN", "starting_structure": "a guess, made by putting other elements into another crystal's structure, and relaxing or resizing it with learned potentials"}, "ground_state": {"method": "r²SCAN", "program": "dft", "energy_above_hull_meV_per_atom": 0, "magnetic_order": "antiferromagnetic"}, "notes_on_the_results": {"notes": ["Spin–orbit coupling is added to the collinear state by second variation. In r²SCAN the spin moments within atomic spheres are Mn ±3.99 μB. Without spin–orbit coupling, and on a rough k-mesh, the gap is about 1.5 eV.", "The easy axis comes out as c. Spins at right angles to it, along a, cost 0.053 meV per magnetic atom more, so K = 0.099 MJ/m³, to within about 0.002 from the k-points and their smearing. In our tests on insulators semilocal functionals have missed by as much as this K, so which direction is easiest is in some doubt.", "In meV per magnetic atom, the energy along a less that along c is made of −0.027 from spin–orbit coupling in second variation and +0.080 from the dipolar fields between the atoms (without a sample's shape). Half the change in each element's spin–orbit energy is Mn −0.023, Ac +0.019, O +0.008, Se −0.031. That splits what two elements cause together equally between them, and would add up to the first part if second order were exact.", "Orbital moments are means over a site's atoms, projected on orthogonalised (Löwdin) atomic orbitals, in second variation, and positive where parallel to the atom's spin.", "The dipolar part is summed over the spin density of the run without spin–orbit coupling. It leaves out each atom's field on itself, taking an atom to be all the points that lie nearest to it. With touching spheres as the atoms, it would be +0.094 meV per magnetic atom, in place of +0.080.", "In its projected form, r²SCAN sees the spin density only along the direction that is being tested, so a tilt of the spins away from that direction has no exchange field. Symmetry lets the spins cant when they lie along some of these directions. The projected form leaves out the energy of that canting, which can exceed the whole anisotropy, and reverse its sign. Second variation in the multicollinear form, which includes canting but can also give an ion a false anisotropy, above all one of spin ½, would make the whole energy along a less that along c +0.045 meV per magnetic atom, in place of +0.053.", "The finest k-mesh has 288 points, with a smearing of 0.05 eV. The directions are compared by their free energies at that smearing. The PAW data and the cutoff, of 594 eV, are the defaults of the DFT code.", "The remaining notes are on the crystal's structure and ground state.", "Without a U, the gap in r²SCAN of a compound with moments on an open d shell can be several times too narrow."]}, "run_times": {"this_property": ["r²SCAN single point (18 atoms, 36 k-points, spin-polarised): 13 s on 4 vCPUs (Intel Xeon).", "NumPy and SciPy, dipolar sum over the spin density: 9 s on 4 vCPUs (Intel Xeon).", "r²SCAN single point with force-theorem magnetic anisotropy, continued from the converged state, 3 runs (18 atoms, 36 k-points, spin-polarised): from 73 s to 4.1 min (288-point k-mesh for the non-self-consistent bands) on 4 vCPUs (Intel Xeon), summing to 8.5 min.", "Together these used 35 vCPU-minutes."]}}